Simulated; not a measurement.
{"formula": "EuIrSiN", "space_group": "P4/nmm", "property": "band gap", "method": {"name": "HSE06, without phonons or spin–orbit coupling", "program": "dft", "known_error": "In our tests HSE06 left no gap in two magnets that are measured to have one of about 1 eV or more."}, "notes": ["The calculation keeps the crystal's symmetry, so it could miss a gap that needs orbitals or charges to order, or atoms to pair.", "The remaining notes are on the crystal's structure and ground state.", "r²SCAN can make the volume of a compound of divalent Eu 5% too small. It also binds trivalent Eu too weakly, by about 0.6 eV for each Eu atom beyond its usual error, in our test against measurement.", "r²SCAN can choose the wrong magnetic order in a metal."], "caution": "The crystal's structure or ground state is in some doubt; see the notes after the results.", "structure": {"origin_choice": 2, "cell": {"a": 3.962, "c": 8.247}, "sites": [["Eu", "2c", 0.25, 0.25, 0.3477], ["Ir", "2a", 0.75, 0.25, 0], ["Si", "2c", 0.25, 0.25, 0.844], ["N", "2c", 0.25, 0.25, 0.637]], "relaxed_in": "r²SCAN", "starting_structure": "a guess, made by putting other elements into another crystal's structure, and relaxing or resizing it with learned potentials"}, "values": {"band_gap_eV": 0.0}, "ground_state": {"method": "r²SCAN", "program": "dft", "energy_above_hull_meV_per_atom": 0, "band_gap_eV": 0.0, "band_gap_with_spin_orbit_eV": 0.0, "magnetic_order": "antiferromagnetic"}, "notes_on_the_results": {"notes": ["The remaining notes are on the crystal's structure and ground state.", "r²SCAN puts europium's filled 4f states too high, which often closes a gap. In that functional the crystal's electrons nearly fill whole bands, so the real one may well be a semiconductor.", "Spin–orbit coupling takes the ground state's density of states at the Fermi level from 0.64 to 0.86 per eV per atom. So large a change may come from a sharp peak, and is then unreliable."]}, "run_times": {"this_property": ["HSE06 single point with band energies (16 atoms, 98 k-points, bands at 7 k-points, spin-polarised): 13 min on 16 vCPUs (Intel Xeon).", "HSE06 single point with band energies (16 atoms, 98 k-points, bands at 7 k-points, spin-polarised): 9.2 min on 32 vCPUs (Intel Xeon).", "PBEsol+U single point (16 atoms, 16 k-points, spin-polarised): 22 s on 4 vCPUs (Intel Xeon).", "PBEsol+U search for the lowest filling of the orbitals (16 atoms, 16 k-points, spin-polarised, light settings): 17 s on 4 vCPUs (Intel Xeon).", "PBEsol+U single point (16 atoms, 16 k-points, spin-polarised): 6 s on 4 vCPUs (Intel Xeon).", "Together these used 8.5 vCPU-hours."]}}